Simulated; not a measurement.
{"formula": "Ti2FePdPt2Al2", "space_group": "P-4m2", "property": "Bader charges", "method": {"name": "r²SCAN, with Bader's analysis of the density", "program": "our DFT code", "known_error": "In our tests on over 100 crystals, our DFT code's and VASP's mean charges of an element differed by 0.01 e in the median, and by about 0.3 e at most, in perchlorates, where our DFT code's match a calculation with all the electrons."}, "notes": ["Sites are numbered by element in the order of the structure's list, and are given only where an element's atoms differ by 0.05 e or more.", "A Bader charge is not an oxidation state: in a salt it's usually smaller, and in an alloy it also counts how the atoms share the space.", "Our own script averages the atoms' charges, and gives any maximum of the density on a bond between two like atoms of a non-metal or metalloid to those atoms.", "Electrons between the atoms, as in an electride, count as an atom's unless the density has a maximum there.", "The values leave out spin–orbit coupling.", "The remaining notes are on the crystal's structure and ground state.", "r²SCAN can give a metal moments that are too large, or that the real one lacks, and can choose the wrong order."], "structure": {"cell": {"a": 4.324, "c": 6.205}, "sites": [["Ti", "2g", 0, 0.5, 0.2402], ["Fe", "1a", 0, 0, 0], ["Pd", "1c", 0.5, 0.5, 0.5], ["Pt", "1b", 0.5, 0.5, 0], ["Pt", "1d", 0, 0, 0.5], ["Al", "2g", 0, 0.5, 0.7531]], "relaxed_in": "r²SCAN", "starting_structure": "a calculated one from the Open Quantum Materials Database"}, "values": {"mean_charges_e": {"Ti": 1.51, "Fe": -0.54, "Pd": -1.15, "Pt": -2.43, "Al": 1.77}, "charges_of_unlike_sites_e": {"Pt1": -2.57, "Pt2": -2.29}, "mean_basin_volumes_Å3": {"Ti": 9.3, "Fe": 15.0, "Pd": 19.0, "Pt": 25.0, "Al": 6.7}}, "ground_state": {"method": "r²SCAN", "program": "our DFT code", "energy_above_hull_meV_per_atom": 0, "magnetic_order": "antiferromagnetic"}, "run_times": {"this_property": ["Our DFT code, r²SCAN single point with Bader charges (16 atoms, 360 k-points, spin-polarised): 39 s on 16 vCPUs (AMD EPYC)."]}}